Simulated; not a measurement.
{"material": "amorphous SiO₂/largely crystalline HfO₂ with an oxide layer of 50% B and 50% Ca", "family": "dipole layers between amorphous silica and largely crystalline hafnia", "design": {"dopant": "Ca", "codopant": "B", "share": 50}, "added_cations_1e14_per_cm2": {"B": 3.63, "Ca": 3.63}, "method": "Learned potentials made this structure. NEP89 quenched the two films, and PET-MAD relaxed them, and then, with every mass set to 25 u, melted the middle of the stack at 5000 K, held it at 3200 K for 4.5 ps, cooled it to 1400 K in 9 ps and then to 100 K, and relaxed it. r²SCAN at 500 eV (PAW, Γ point, dipole correction) then relaxed it for up to 12 steps, towards 0.12 eV/Å. Atoms tagged 0 stayed where the potentials put them, and those tagged 2 moved as one body. The undoped stacks' and crystalline oxides' values were calculated beforehand in the DFT code, with the same PAW files. A threshold shift is the vacuum step of a blank, which is the same stack with a layer of HfO₂, less this stack's.", "check_against_measurements": "This method missed its check: for six elements, differences between mean shifts were 0.32 V off, where 0.25 was allowed and predicting no change gives 0.44. That supports a large change's direction, and not its size. The other quantities are unchecked. No measured shift was compared for B. No measured shift was compared for Ca.", "limits": "There is no silicon channel, gate metal or fixed charge, and the layer was put at the interface by hand. The potentials have no explicit long-range electrostatics. PET-MAD's energies favour large dipoles more than r²SCAN's do, so it probably exaggerates differences between layers. The slab's free faces can set its gap. The melt's height is fixed by an assumed volume for each oxide, which the added thickness mostly repeats.", "note": "This is one small glass. Its step scatters from glass to glass by 0.6 to 1.2 V, depending on the layer, so only the mean of many is a prediction. A state's shares are as the DFT code divides it among the atoms, and another division would give other shares.", "zero_of_the_shifts": "The blank only adds HfO₂ to HfO₂, which should shift nothing, yet its vacuum step lies 0.26 ± 0.05 V from that of the stack with no layer, for an unknown cause. So the zero of these shifts is unsure by about that much, and those from the blank were mostly more negative than the measured ones.", "threshold_shift_of_all_cells_V": {"mean": -0.657, "standard_error": 0.076, "cells": 128, "mean_from_the_stack_with_no_layer": -0.392}, "r2SCAN": {"vacuum_step_hafnia_less_silica_eV": -2.015, "slab_gap_eV": 3.212, "highest_filled_state_shares": {"O": 0.94, "Si": 0.05, "Hf": 0.0, "B": 0.0, "Ca": 0.01}, "lowest_empty_state_shares": {"O": 0.4, "Si": 0.0, "Hf": 0.6, "B": 0.0, "Ca": 0.0}, "threshold_shift_V": 0.72, "largest_force_left_eV_per_angstrom": 0.033, "dopants": {"B": {"effective_coordination_number": 3.45, "oxygen_bond_angstrom": 1.419, "share_of_its_oxygens_on_Si": 0.33, "share_of_its_oxygens_on_Hf": 0.5}, "Ca": {"effective_coordination_number": 4.4, "oxygen_bond_angstrom": 2.312, "share_of_its_oxygens_on_Si": 0.5, "share_of_its_oxygens_on_Hf": 0.4}}, "Si_O_Si_bridges": 42, "oxygens_on_one_Si": 12, "O_O_bonds": 0}, "structure_from_the_learned_potentials": {"cell_angstrom": [10.5, 10.5, 29.0], "elements": "O O Si O O O O Si O O O Si O O O Si O Si Si O O O O O O O Si O Si Si O O O Si O O Si O Si O Si O O O O Si O O Si O Si O O O O Si O O Si O O Si Si O O Si Si O Si Si O O O O Hf O O O O O O O O O Hf Hf O Hf Hf O O Hf O Hf O O O Hf O Hf Hf O O O O O O Hf Hf O O O Hf Hf O O Hf O Hf O O Hf O O O Hf O O O O Hf Hf O Hf O O O Hf O O O O Hf Hf B Ca O O B O O O Ca O Ca O B Ca O O B O", "tags": "100010011000011001001011001001101010111110011001111100111000010011110011221211122212221211122112112121212221221112121211222212211112221121112121111111111111111111", "positions_angstrom": [[6.372, 9.086, 10.082], [10.329, 9.98, 5.621], [3.38, 1.358, 6.324], [6.757, 5.049, 8.518], [1.45, 1.201, 12.311], [6.169, 8.656, 5.82], [4.841, 9.188, 8.003], [2.327, 8.857, 10.817], [4.967, 7.73, 12.394], [3.032, 5.545, 5.395], [8.821, 7.913, 5.696], [7.364, 7.682, 6.364], [7.902, 3.769, 6.549], [8.528, 9.049, 14.672], [2.72, 7.277, 10.952], [0.332, 0.782, 6.439], [10.494, 8.426, 7.729], [4.196, 2.086, 9.293], [10.331, 9.633, 8.818], [9.469, 2.91, 8.545], [9.132, 4.672, 10.771], [4.723, 3.605, 9.145], [4.945, 5.81, 10.49], [5.326, 0.934, 9.608], [10.488, 4.592, 6.84], [1.016, 7.548, 5.43], [1.77, 2.316, 11.229], [3.54, 8.05, 6.058], [9.413, 3.357, 6.984], [4.132, 6.64, 11.629], [3.374, 5.701, 12.821], [0.295, 0.471, 8.042], [2.439, 3.652, 11.804], [10.304, 8.426, 6.099], [7.686, 8.322, 16.886], [1.853, 0.997, 6.003], [1.372, 10.437, 13.262], [8.168, 7.218, 10.421], [5.392, 4.081, 14.901], [0.275, 2.614, 10.699], [3.25, 4.082, 13.115], [9.912, 2.078, 6.117], [6.963, 6.157, 6.06], [6.61, 3.742, 10.916], [0.79, 4.731, 9.302], [3.625, 4.202, 6.162], [1.872, 6.428, 7.561], [2.083, 9.206, 12.435], [7.713, 8.401, 9.442], [0.994, 9.294, 9.978], [5.842, 4.57, 9.841], [2.259, 2.761, 17.259], [3.558, 1.579, 7.931], [3.666, 2.724, 5.472], [2.916, 1.812, 10.246], [5.041, 9.834, 9.48], [5.739, 2.781, 15.788], [4.324, 0.111, 5.857], [2.386, 6.914, 6.077], [5.187, 4.408, 6.529], [7.48, 7.823, 7.963], [8.926, 6.187, 11.456], [4.714, 9.126, 6.401], [2.556, 3.998, 7.385], [10.369, 9.854, 13.502], [10.084, 3.764, 9.813], [6.996, 1.72, 15.577], [4.743, 3.561, 13.452], [6.7, 4.818, 6.906], [1.29, 4.928, 7.797], [7.747, 6.09, 12.612], [8.846, 9.59, 9.43], [6.411, 5.733, 23.54], [1.161, 8.487, 21.78], [1.339, 3.344, 19.028], [1.153, 5.759, 21.588], [1.206, 5.179, 17.859], [9.925, 9.81, 19.974], [0.241, 3.401, 15.966], [4.665, 8.489, 21.768], [4.664, 0.514, 21.583], [6.412, 0.483, 23.536], [10.156, 4.572, 19.96], [2.909, 5.734, 23.534], [9.914, 9.607, 22.077], [8.159, 1.77, 23.173], [6.208, 9.063, 19.933], [8.16, 7.019, 23.17], [1.164, 0.199, 19.467], [2.343, 3.57, 14.345], [4.414, 10.459, 17.818], [4.661, 1.772, 23.166], [4.66, 3.237, 21.777], [4.349, 0.857, 19.514], [6.384, 5.631, 19.669], [9.911, 8.172, 23.605], [0.958, 8.083, 18.456], [8.362, 1.178, 19.551], [6.409, 8.174, 23.592], [5.18, 7.27, 19.707], [4.661, 7.024, 23.161], [7.506, 6.992, 14.864], [6.409, 2.924, 23.601], [8.477, 4.743, 17.331], [1.157, 3.235, 21.777], [9.908, 5.73, 23.54], [8.167, 8.484, 21.78], [9.508, 8.577, 17.975], [9.906, 4.354, 22.07], [9.908, 2.922, 23.598], [1.345, 5.966, 15.304], [1.297, 0.092, 17.501], [8.316, 5.335, 19.364], [2.908, 4.355, 22.07], [9.128, 7.077, 19.143], [2.914, 8.173, 23.591], [2.411, 4.457, 16.108], [9.914, 0.481, 23.549], [1.0, 1.446, 16.047], [3.192, 7.096, 19.477], [2.908, 2.923, 23.597], [2.914, 9.606, 22.066], [8.167, 0.508, 21.592], [4.662, 5.759, 21.584], [10.386, 1.856, 19.263], [1.159, 1.77, 23.169], [2.916, 0.482, 23.534], [2.579, 4.551, 19.986], [7.537, 1.739, 14.092], [5.176, 7.907, 17.856], [10.038, 5.301, 15.95], [6.411, 4.355, 22.071], [8.158, 3.23, 21.777], [1.158, 7.021, 23.169], [8.325, 10.29, 18.201], [6.523, 0.289, 16.13], [8.158, 5.758, 21.588], [1.39, 6.367, 19.511], [2.596, 1.835, 19.637], [2.97, 9.802, 19.965], [1.156, 0.512, 21.588], [9.868, 0.328, 15.622], [6.418, 9.606, 22.066], [6.346, 9.658, 17.745], [8.153, 3.388, 17.568], [3.02, 8.707, 17.656], [10.286, 6.767, 11.959], [6.344, 1.157, 19.328], [7.769, 5.798, 14.116], [8.01, 3.177, 18.927], [9.631, 7.409, 16.173], [4.305, 4.938, 15.75], [6.933, 8.295, 12.99], [6.711, 4.819, 14.37], [1.416, 6.984, 13.246], [8.087, 2.396, 16.681], [9.557, 9.954, 14.636], [7.692, 3.418, 12.708], [2.0, 0.398, 14.672], [3.665, 9.574, 10.281], [8.303, 7.91, 15.633], [9.032, 5.134, 14.332]]}, "structure_after_r2SCAN": {"cell_angstrom": [10.5, 10.5, 29.0], "elements": "O O Si O O O O Si O O O Si O O O Si O Si Si O O O O O O O Si O Si Si O O O Si O O Si O Si O Si O O O O Si O O Si O Si O O O O Si O O Si O O Si Si O O Si Si O Si Si O O O O Hf O O O O O O O O O Hf Hf O Hf Hf O O Hf O Hf O O O Hf O Hf Hf O O O O O O Hf Hf O O O Hf Hf O O Hf O Hf O O Hf O O O Hf O O O O Hf Hf O Hf O O O Hf O O O O Hf Hf B Ca O O B O O O Ca O Ca O B Ca O O B O", "tags": "100010011000011001001011001001101010111110011001111100111000010011110011221211122212221211122112112121212221221112121211222212211112221121112121111111111111111111", "positions_angstrom": [[6.367, 9.068, 10.079], [10.329, 9.98, 5.621], [3.38, 1.358, 6.324], [6.757, 5.049, 8.518], [1.621, 1.326, 12.395], [6.169, 8.656, 5.82], [4.841, 9.188, 8.003], [2.304, 8.876, 10.847], [4.984, 7.77, 12.364], [3.032, 5.545, 5.395], [8.821, 7.913, 5.696], [7.364, 7.682, 6.364], [7.902, 3.769, 6.549], [8.682, 8.868, 14.482], [2.704, 7.296, 11.019], [0.332, 0.782, 6.439], [10.494, 8.426, 7.729], [4.211, 2.081, 9.286], [10.331, 9.633, 8.818], [9.469, 2.91, 8.545], [9.165, 4.662, 10.753], [4.723, 3.605, 9.145], [4.944, 5.839, 10.457], [5.331, 0.919, 9.601], [10.488, 4.592, 6.84], [1.016, 7.548, 5.43], [1.826, 2.37, 11.218], [3.54, 8.05, 6.058], [9.413, 3.357, 6.984], [4.159, 6.661, 11.617], [3.479, 5.701, 12.829], [0.295, 0.471, 8.042], [2.503, 3.744, 11.694], [10.304, 8.426, 6.099], [7.874, 8.326, 16.734], [1.853, 0.997, 6.003], [1.371, 10.544, 13.279], [8.188, 7.227, 10.42], [5.471, 3.956, 14.804], [0.305, 2.6, 10.712], [3.321, 4.073, 13.038], [9.912, 2.078, 6.117], [6.963, 6.157, 6.06], [6.621, 3.773, 10.92], [0.813, 4.711, 9.304], [3.625, 4.202, 6.162], [1.872, 6.428, 7.561], [1.989, 9.256, 12.455], [7.713, 8.404, 9.437], [0.985, 9.298, 9.983], [5.842, 4.579, 9.837], [2.346, 2.573, 17.202], [3.558, 1.579, 7.931], [3.666, 2.724, 5.472], [2.934, 1.799, 10.237], [5.031, 9.82, 9.486], [5.868, 2.662, 15.674], [4.324, 0.111, 5.857], [2.386, 6.914, 6.077], [5.187, 4.408, 6.529], [7.48, 7.823, 7.963], [8.961, 6.177, 11.426], [4.714, 9.126, 6.401], [2.556, 3.998, 7.385], [10.293, 10.245, 13.502], [10.112, 3.741, 9.807], [7.175, 1.663, 15.576], [4.789, 3.475, 13.364], [6.7, 4.818, 6.906], [1.29, 4.928, 7.797], [7.786, 6.042, 12.572], [8.84, 9.6, 9.422], [6.64, 5.737, 23.582], [1.39, 8.491, 21.821], [1.588, 3.294, 19.026], [1.382, 5.764, 21.63], [1.531, 5.051, 17.857], [10.161, 9.826, 20.03], [0.313, 3.261, 15.952], [4.894, 8.493, 21.81], [4.893, 0.518, 21.625], [6.64, 0.487, 23.577], [10.411, 4.665, 19.96], [3.138, 5.739, 23.576], [10.143, 9.611, 22.119], [8.388, 1.774, 23.214], [6.373, 9.059, 19.943], [8.389, 7.023, 23.212], [1.376, 0.21, 19.537], [2.39, 3.537, 14.23], [4.657, 10.383, 17.86], [4.89, 1.776, 23.208], [4.889, 3.242, 21.819], [4.603, 0.801, 19.54], [6.606, 5.573, 19.756], [10.14, 8.176, 23.646], [1.102, 7.856, 18.384], [8.558, 1.131, 19.577], [6.638, 8.178, 23.633], [5.404, 7.223, 19.748], [4.89, 7.028, 23.203], [7.587, 6.856, 14.838], [6.638, 2.928, 23.643], [8.64, 4.688, 17.327], [1.386, 3.239, 21.818], [10.137, 5.734, 23.582], [8.396, 8.488, 21.821], [9.776, 8.599, 17.737], [10.135, 4.358, 22.112], [10.137, 2.926, 23.639], [1.406, 5.814, 15.265], [1.425, -0.095, 17.583], [8.536, 5.384, 19.356], [3.136, 4.359, 22.112], [9.092, 7.157, 18.927], [3.143, 8.178, 23.633], [2.49, 4.298, 16.043], [10.143, 0.486, 23.591], [1.002, 1.288, 16.167], [3.414, 7.089, 19.545], [3.137, 2.927, 23.639], [3.143, 9.61, 22.108], [8.396, 0.512, 21.634], [4.891, 5.763, 21.626], [10.615, 1.852, 19.232], [1.388, 1.774, 23.211], [3.144, 0.486, 23.575], [2.814, 4.503, 20.03], [7.846, 1.695, 14.143], [5.401, 7.799, 17.884], [10.087, 5.17, 15.841], [6.64, 4.359, 22.113], [8.386, 3.235, 21.819], [1.387, 7.025, 23.21], [8.488, 10.201, 18.267], [6.709, 0.228, 16.124], [8.387, 5.762, 21.63], [1.641, 6.26, 19.524], [2.855, 1.811, 19.625], [3.168, 9.777, 20.005], [1.385, 0.516, 21.63], [9.997, -0.199, 15.886], [6.646, 9.611, 22.108], [6.571, 9.545, 17.713], [8.33, 3.344, 17.621], [3.214, 8.64, 17.751], [10.306, 6.776, 11.952], [6.567, 1.211, 19.469], [7.827, 5.689, 14.043], [8.275, 3.154, 18.978], [9.757, 7.28, 16.038], [4.384, 4.78, 15.69], [6.981, 8.201, 12.95], [6.779, 4.708, 14.277], [1.466, 6.902, 13.228], [8.194, 2.328, 16.755], [9.612, 9.851, 14.648], [7.824, 3.316, 12.629], [1.998, 0.362, 14.738], [3.655, 9.566, 10.299], [8.433, 7.792, 15.518], [9.103, 4.995, 14.218]]}, "run_times": ["melt and quench of 2 cells with the learned potential PET-MAD, 64 runs (162 atoms): 2,116 to 6,489 s each on 4 vCPUs (AMD EPYC, Intel Xeon).", "r²SCAN relaxation, 128 runs (162 atoms): 113 to 1,052 s each on 16 vCPUs (AMD EPYC, Intel Xeon).", "HSE06 single point, 4 runs (162 atoms): 430 to 796 s each on 16 vCPUs (AMD EPYC, Intel Xeon)."]}